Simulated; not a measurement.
{"formula": "Ca2Ag2Sn", "space_group": "C2/c", "property": "plasma frequency and Fermi velocity", "method": {"name": "r²SCAN", "program": "The DFT code and BoltzTraP2 26.3.1", "known_error": "In our tests on 28 metals, its plasma frequencies missed the measured ones by 13% in the median and were mostly too high, most of all in the magnets Fe and FeSn, at 1.7 and 2.6 times the measured."}, "notes": ["BoltzTraP2 interpolated the bands from 4976 irreducible k-points. The sums over the Fermi surface are at 300 K, without spin–orbit coupling. The plasma frequency is Drude's, unscreened. All electrons are taken to have one mean free path λ, which isn't calculated. Correlations that make electrons heavier are left out."], "structure": {"cell": {"a": 10.312, "b": 5.849, "c": 8.526, "beta": 105.87}, "sites": [["Ca", "8f", 0.1536, 0.1446, 0.1501], ["Ag", "8f", 0.1333, 0.366, 0.4933], ["Sn", "4e", 0, 0.6914, 0.25]], "relaxed_in": "r²SCAN", "starting_structure": "a calculated one from the Open Quantum Materials Database"}, "values": {"plasma_frequency_eV": 2.16, "rms_fermi_velocity_1e5_m_per_s": 4.35, "resistivity_times_mean_free_path_1e-16_ohm_m2": 49.4, "lowest_plasma_frequency_eV": 1.86, "highest_plasma_frequency_eV": 2.51, "resistivity_times_mean_free_path_along_best_axis_1e-16_ohm_m2": 39.6, "resistivity_times_mean_free_path_along_worst_axis_1e-16_ohm_m2": 58.4}, "ground_state": {"method": "r²SCAN", "program": "dft", "energy_above_hull_meV_per_atom": 7, "magnetic_order": "none"}, "notes_on_the_results": {"notes": ["The plasma frequency is 2.51 eV along [10−1], 2.06 at 11° from [101] and 1.86 along b, with a root mean square of 2.16. On their own k-mesh, these sums have 0.23 states per eV and atom at the Fermi level.", "The resistivity times λ is 39.6 × 10⁻¹⁶ Ω m² at 9° from [10−1], 54.3 at 20° from [101] and 58.4 along b, with a harmonic mean of 49.4."]}, "run_times": {"this_property": ["r²SCAN single point with band energies, 11 runs (10 atoms, 192 k-points): from 15 s (bands at 88 k-points) to 55 s (bands at 1,659 k-points) on 16 vCPUs, summing to 6.3 min.", "BoltzTraP2, band interpolation and Boltzmann transport, 4 runs (10 atoms, 4 bands): from 2 s (88 irreducible k-points) to 13 s (1,651 irreducible k-points) on 4 vCPUs (AMD EPYC), summing to 21 s.", "BoltzTraP2, band interpolation and Boltzmann transport (10 atoms, 4 bands, 4,976 irreducible k-points): 53 s on 32 vCPUs (AMD EPYC).", "Together these used 2.2 vCPU-hours."]}}